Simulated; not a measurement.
{"formula": "Cr3Ti3Nb2O16", "space_group": "P1", "property": "magnetic ordering temperature, exchange couplings and magnons", "method": {"name": "r²SCAN+U (U = 1 eV on Cr and 1.4 eV on Ti) fit to collinear orders' energies, with a classical Monte Carlo", "program": "The DFT code and UppASD 6.0.2", "known_error": "On oxides and fluorides with a U it was mostly too low, and came within a quarter of the measured ordering temperature for 7 of 9 in our first test but only 1 of 11 in a second, where it gave 0.1 to 2 times the measured one, and it was far too high for a ferromagnetic iodide."}, "notes": ["These values belong to the calculated collinear order, which may well not be the real one, and another order would have others.", "The couplings are from the energies of collinear orders, with the relaxed crystal held. 24 runs were made, in cells of up to 48 atoms. The k-meshes have 40 to 75 points.", "The Curie–Weiss temperature is much rougher than an ordering temperature, and can have the wrong sign where couplings compete.", "A coupling's neighbours are the number of such pairs that an atom of its first site has, on average.", "With a U the couplings and magnons may still be too strong. Classical spins order too low, which can hide that in the temperature.", "An element's sites are numbered as they come in the structure.", "The remaining notes are on the crystal's structure and ground state.", "In our tests on oxides, the gap in r²SCAN with a U missed measured ones by 0.5 eV on average, and was about as often too wide as too narrow.", "r²SCAN+U can choose the wrong magnetic order, or give one to a crystal that really has none."], "caution": "Some of these results are doubtful; see the notes after them.", "structure": {"cell": {"a": 5.869, "b": 5.9, "c": 9.233, "alpha": 90.34, "beta": 90.86, "gamma": 119.73}, "sites": [["Cr", "1a", 0, 0, 0], ["Cr", "1a", 0.0145, 0.5016, 0.0127], ["Cr", "1a", 0.1745, 0.8231, 0.4996], ["Ti", "1a", 0.4932, 0.4854, 0.0052], ["Ti", "1a", 0.6684, 0.3129, 0.5102], ["Ti", "1a", 0.6585, 0.8162, 0.5113], ["Nb", "1a", 0.1522, 0.3044, 0.2879], ["Nb", "1a", 0.4874, 0.9868, 0.7896], ["O", "1a", 0.0043, 0.4819, 0.3909], ["O", "1a", 0.1603, 0.3357, 0.899], ["O", "1a", 0.1706, 0.829, 0.8915], ["O", "1a", 0.3117, 0.6188, 0.1272], ["O", "1a", 0.3175, 0.1897, 0.126], ["O", "1a", 0.3626, 0.1372, 0.6278], ["O", "1a", 0.3617, 0.7008, 0.6289], ["O", "1a", 0.4904, 0.4816, 0.3912], ["O", "1a", 0.5113, -0.0091, 0.3965], ["O", "1a", 0.657, 0.8247, 0.8911], ["O", "1a", 0.6616, 0.3174, 0.8926], ["O", "1a", 0.7946, 0.133, 0.6298], ["O", "1a", 0.8375, 0.6549, 0.5994], ["O", "1a", 0.8445, 0.6629, 0.0947], ["O", "1a", 0.8833, 0.1915, 0.1268], ["O", "1a", 0.9999, 0.9882, 0.389]], "relaxed_in": "r²SCAN+U (U = 1 eV on Cr and 1.4 eV on Ti)", "starting_structure": "a calculated one from the Materials Project"}, "values": {"curie_temperature_K": 15, "mean_field_temperature_K": 196, "curie_weiss_temperature_K": 108, "model_keeps_the_order": true, "magnon_bandwidth_meV": 88, "mean_spins_with_what_they_induce_μB": {"Cr1": 3.0, "Cr2": 2.0, "Cr3": 3.0}, "chief_couplings": [{"pair": "Cr1–Cr2", "distance_Å": 2.92, "neighbours": 1, "J_meV": 14.6}, {"pair": "Cr1–Cr2", "distance_Å": 2.99, "neighbours": 1, "J_meV": 37.7}, {"pair": "Cr1–Cr2", "distance_Å": 5.17, "neighbours": 1, "J_meV": 0.5}, {"pair": "Cr2–Cr3", "distance_Å": 4.76, "neighbours": 1, "J_meV": 0.5}, {"pair": "Cr1–Cr1", "distance_Å": 5.9, "neighbours": 2, "J_meV": -0.9}, {"pair": "Cr2–Cr2", "distance_Å": 5.9, "neighbours": 2, "J_meV": -1.2}]}, "ground_state": {"method": "r²SCAN+U", "program": "dft", "energy_above_hull_meV_per_atom": 113, "magnetic_order": "ferromagnetic", "kind_of_order_is_decided_in_this_method": false}, "notes_on_the_results": {"notes": ["They are fitted to E = −Σ J e·e over pairs of unit vectors, so a positive J favours parallel spins. There are 16 couplings, out to 5.9 Å, which take in those of longer bonds. Of the couplings, 10 are too small to tell from none, and taken as none. The fit has no separate term for one bond within that reach, at 5.91 Å, so its coupling is either missing or taken in by others. The fit misses the energies by 0.30 meV per spin, where those energies span 36 meV per spin. With only 7 of the couplings it misses by 0.52, so the others may be standing in for something else, and the results are rough.", "All of one atom's couplings add up to: Cr1 +50.9, Cr2 +51.0, Cr3 +0.54 meV.", "In the model this order is stable against every small turn, so no spiral, canting or other order lies lower.", "Near its ordering temperature its more weakly coupled spins have lost most of their order, which loosens the ties among the rest. So that temperature is from a second Monte Carlo, on a larger sample that is shaped for the stiffness left there. It is only an estimate, and may be the temperature at which the order spreads across one of that sample's layers. In one direction its order has next to no stiffness, since its layers or chains are hardly coupled or since couplings cancel, and a lone layer or chain of such spins never quite orders. So the Monte Carlo's figure is only an estimate: the temperature at which the order spreads across the finite sample that was simulated, or across one of its layers. Whether and where the real crystal orders would depend on its anisotropy and on quantum fluctuations, which are left out.", "The magnons are from linear spin-wave theory without anisotropy, and some spins twist almost freely, at least in one direction, so no stiffness is given for the long waves.", "With the same couplings, quantum spins that all had one S would have mean-field and Curie–Weiss temperatures (S + 1)/S times as large as these classical ones. But the model's moments differ in size, and if the real spins do too, no such factor holds.", "The remaining notes are on the crystal's structure and ground state.", "The magnetic order is undecided, since the lowest states are too close to rank with confidence.", "The gap depends on the order: in r²SCAN+U and on the same k-points, another state, with opposed spins and no net moment, has a gap that is 0.05 eV wider."]}, "run_times": {"this_property": ["r²SCAN+U single point, 24 runs (spin-polarised): from 33 s (24 atoms, 75 k-points) to 1.7 min (48 atoms, 45 k-points) on 16 vCPUs, summing to 29 min.", "UppASD, classical Heisenberg Monte Carlo temperature scan with the model's ground state and spin waves (3 spins and 6 couplings per cell, supercells of some thousands of spins): 75 s on 16 vCPUs (AMD EPYC).", "UppASD, classical Heisenberg Monte Carlo temperature scan on a larger sample, 2 runs (a supercell of some tens of thousands of spins): 3.8 to 44 min each on 16 vCPUs.", "Together these used 21 vCPU-hours."]}}